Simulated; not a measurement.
{"formula": "Mg14TiZn", "space_group": "P-6m2", "property": "orbital make-up of the electronic states", "method": {"name": "r²SCAN, with Löwdin's projections of the states", "program": "our DFT code", "known_error": "In our tests on 61 crystals, our DFT code and VASP agreed within 0.05 eV on a centre and 1 point on a share nine times in ten, but another choice of orbitals often changes a share by 10 to 60% of itself, and typically moves a centre by 0.1 eV, or by 0.3 for an early metal's d and 0.7 for a metal's p."}, "notes": ["Our DFT code projects the states on free atoms' orbitals, made orthogonal by Löwdin's method, and our own script averages over energy, so counts and shares are approximate.", "A shell's centre is the mean energy of the middle 80% of its filled states, over all its element's atoms, and its marks are the means around their 10% and 90% points. Its count includes its share of the bonds, so a formally empty shell has one too.", "In our tests against measurement (in arXiv:1505.05245 and arXiv:2007.11150), r²SCAN put the d states of Zn and Cd 1.6 to 3.2 eV too high.", "Energies are from the Fermi level, and states are counted down to −17 eV. A shell may have gaps between its marks, so its centre is a mean and needn't be a level. Weight in a distant band can pull a mark far out, and the centre too.", "Densities of states are of both spins, and are converged to about 5%, except beside narrow peaks and in dips. Those at the Fermi level are averaged over about 0.1 eV, so beside a steep edge they take in its tail.", "The remaining notes are on the crystal's structure and ground state.", "r²SCAN can give a metal moments that are too large, or that the real one lacks, and can choose the wrong order."], "caution": "Some of these results are doubtful; see the notes after them.", "structure": {"cell": {"a": 6.293, "c": 10.029}, "sites": [["Mg", "2g", 0, 0, 0.245], ["Mg", "3j", 0.8305, 0.1695, 0], ["Mg", "3k", 0.8349, 0.1651, 0.5], ["Mg", "6n", 0.4951, 0.5049, 0.2529], ["Ti", "1c", "1/3", "2/3", 0], ["Zn", "1d", "1/3", "2/3", 0.5]], "relaxed_in": "r²SCAN", "starting_structure": "a calculated one from the Alexandria database"}, "values": {"filled_shells": {"Ti 3d": {"electrons_per_atom": 3.3, "centre_eV": -0.86, "lower_mark_eV": -2.3, "upper_mark_eV": -0.2}, "Zn 3d": {"electrons_per_atom": 10.0, "centre_eV": -7.35, "lower_mark_eV": -7.4, "upper_mark_eV": -7.3}}, "states_at_the_fermi_level_per_eV_per_atom": 0.44, "mean_states_per_eV_per_atom_in_ranges_from_the_fermi_level": {"−1.5 to 0 eV": 0.47, "−0.3 to 0 eV": 0.42, "0 to 0.3 eV": 0.46, "0 to 1.5 eV": 0.46}, "shares_at_the_fermi_level_percent": {"Ti 3d": 27, "the rest": 73}, "states_at_the_fermi_level_per_eV_per_atom_of_its_element": {"Ti 3d": 1.91, "Zn 3d": 0.004}}, "ground_state": {"method": "r²SCAN", "program": "our DFT code", "energy_above_hull_meV_per_atom": 70, "magnetic_order": "antiferromagnetic"}, "notes_on_the_results": {"notes": ["Within 1.5 eV of the Fermi level the density of states, per eV and atom and averaged over about 0.1 eV, is highest (0.52) at −0.95 eV. Within 1.5 eV of the Fermi level it is lowest (0.41) at −0.20 eV.", "The rest of the states lies in shells that aren't named, such as most elements' outer s, or in no orbital, as between the atoms. At the Fermi level it is so large that the named shells are a poor description. Most metals' empty p shells aren't projected on, so their neighbours' counts and shares take in part of that weight.", "The remaining notes are on the crystal's structure and ground state.", "A non-collinear magnetic order, of which none was calculated, is likely to be lower.", "In its magnetic order, a distortion strains the crystal by up to 0.3% and shifts atoms by up to 0.01 Å, which is averaged out in the structure that is given."]}, "run_times": {"this_property": ["Our DFT code, r²SCAN single point with density of states (32 atoms, 6×6×6 k-mesh, 11×11×11 k-mesh for the density of states, spin-polarised): 27 min on 16 vCPUs (Intel Xeon)."]}}